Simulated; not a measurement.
{"formula": "KAlSiO4", "space_group": "P31c", "property": "Pockels effect", "method": {"name": "r²SCAN perturbation theory for χ⁽²⁾, the Raman tensors, the Born charges and the vibrations at Γ, in a clamped cell at 0 K and at low optical frequency", "program": "The DFT code, with our own scripts for combining those by Veithen, Gonze and Ghosez's formula", "known_error": "The error of these figures isn't known, since our tests against measurement counted no such run."}, "notes": ["The remaining notes are on the crystal's structure and ground state.", "The gap in r²SCAN is typically 20 to 30% too narrow, by our tests."], "values": {"largest_r_pm_per_V": null, "largest_n3r_pm_per_V": null, "largest_n3r_over_the_permittivity_along_the_field_pm_per_V": null}, "structure": {"cell": {"a": 5.147, "c": 8.774}, "sites": [["K", "2a", 0, 0, 0], ["Al", "2b", "1/3", "2/3", 0.1929], ["Si", "2b", "1/3", "2/3", 0.8107], ["O", "2b", "1/3", "2/3", 0.9951], ["O", "6c", 0.0149, 0.3909, 0.7526]], "relaxed_in": "r²SCAN", "starting_structure": "a measured one from the Crystallography Open Database"}, "ground_state": {"method": "r²SCAN", "program": "dft", "energy_above_hull_meV_per_atom": 0, "magnetic_order": "none"}, "notes_on_the_results": {"notes": ["This run failed a check, so its figures are only in these notes, as calculated, and aren't given as values. A polar vibration, at 18 cm⁻¹, is too near zero to tell whether the crystal would distort, since for such a vibration a real frequency under 32 cm⁻¹ can't be told from an imaginary one. That vibration's kinetic energy is 99% O. The polar vibrations' springs are so weak, above all that of the one at 18 cm⁻¹, that an error of 0.06 eV/Å² in the force constants could change the result by more than a quarter.", "The electrons' response keeps r²SCAN's own gap, which is about 5.2 eV on its k-mesh, though a mesh can miss the band edges. The cell is clamped, as above its acoustic resonances, so the part that a piezoelectric strain adds is left out.", "r in pm/V, with its electrons' and its ions' parts in brackets, and x along a and z along c: r₁₁ = −0.92 (−0.29, −0.63), r₃₃ = −0.87 (−0.24, −0.62), r₅₁ = −0.11 (+0.16, −0.27), r₁₃ = +0.04 (+0.16, −0.11), and symmetry gives the rest.", "The largest coefficient for any polarisation of the light and direction of the field is 0.93 pm/V, for light polarised at θ = 83° from z and φ = 0° from x, and a field at θ = 88° from z and φ = 180° from x. The clamped permittivity along that field is 6.80.", "Of that coefficient, taken as positive, the electrons give +0.25 pm/V and the ions +0.68. The ions' largest parts come from the vibrations at 18 cm⁻¹ (+0.56 pm/V, with its kinetic energy 99% on O) and 134 cm⁻¹ (+0.20 pm/V, with 75% on K and 16% on O). With the force constants stiffer by an assumed error of 0.06 eV/Å², the largest r would be about 0.50 pm/V. With them as much softer, it could change far more.", "The electrons' refractive index n at low frequency is 1.537 for light polarised across c and 1.534 along it. A field E changes the refractive index n by −n³rE/2.", "The product n³r reaches 3.39 pm/V, for about the same light and field as r.", "The ratio of n³r to the clamped permittivity along the field reaches 0.50 pm/V, for about the same light and field as r."]}, "run_times": {"this_property": ["r²SCAN DFPT Raman tensors and χ⁽²⁾ with their ground state (14 atoms, 18 k-points, 75-point k-mesh for the density and further k-points of its own for the field's response): 21 s on 16 vCPUs (AMD EPYC).", "r²SCAN DFPT Γ-point phonons, permittivity and Born charges with their ground state (14 atoms, 48 k-points, further k-points of its own for the field's response): 20 s on 16 vCPUs (AMD EPYC).", "Together these used 11 vCPU-minutes."]}}